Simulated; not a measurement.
{"formula": "MgGa2SiAs4", "space_group": "I-42m", "property": "point defect", "of": {"defect": "Sn on Ga's site"}, "method": {"name": "HSE06 supercell at one k-point, with the atoms held where r²SCAN left them after a search in PBEsol, and corrected for its size", "program": "VASP 6.6.1, with our DFT code for the band gap and the permittivities, and pydefect 0.10.1 for the correction", "known_error": "Twenty donors' levels were 0.13 eV from measured ones on average, but the eight deeper than 0.1 eV were 0.3 off and the worst 1.2."}, "notes": ["Charges from +1 to −1 were calculated, in a supercell of 48 atoms whose images lie 10.7 Å apart. There, at one mean-value k-point, away from Γ, VASP relaxed eleven defect structures with PBEsol, and then, with r²SCAN, the best at each charge that the defect held. A relaxation stops, often at its first step in the second functional, once it is predicted to gain under 4 meV more in the first or 8 meV in the second, and that gain is counted. One that runs out of steps may have up to 50 meV left. The size correction (after Kumagai and Oba) uses a static permittivity of 12.5.", "Only the nearest neighbours are listed, so longer bonds may be left out.", "A shallow level's depth isn't the hybrid's own, since the model takes its mass and permittivity from the study in r²SCAN.", "The remaining notes are on the crystal's structure and ground state.", "The gap in r²SCAN is typically 20 to 30% too narrow, by our tests."], "values": {"host_band_gap_eV": 1.55, "stable_charges": [1, 0], "transition_levels": [{"charges": "+1/0", "above_valence_band_eV": 1.54, "below_conduction_band_eV": 0.01, "kind": "shallow donor"}]}, "structure": {"cell": {"a": 5.769, "c": 11.111}, "sites": [["Mg", "2a", 0, 0, 0], ["Ga", "4d", 0, 0.5, 0.25], ["Si", "2b", 0, 0, 0.5], ["As", "8i", 0.2341, 0.2341, 0.3751]], "relaxed_in": "r²SCAN", "starting_structure": "a calculated one from the Alexandria database"}, "ground_state": {"method": "r²SCAN", "program": "our DFT code", "energy_above_hull_meV_per_atom": 14, "magnetic_order": "none"}, "notes_on_the_results": {"notes": ["VASP then ran HSE06 on three of the defect's structures and on the perfect cell, with the atoms held. Those are the states that were stable in r²SCAN or might become so, and the hybrid hasn't tested any other charge. The valence-band top is the perfect cell's highest level, moved by r²SCAN's step from its k-point to the true top, and the gap of 1.6 eV is HSE06's by our DFT code.", "As the Fermi level rises through the gap, the defect's charge goes from +1 to 0. (+1/0) is shallow: no deeper state of its electron was found, and a hydrogen-like model with a calculated band mass of 0.12 free-electron masses binds it by roughly 0.011 eV. No negative state was found to be stable in the gap (though the crossing (+1/−1) lies only 0.30 eV inside the conduction band).", "Counting from the valence-band top, the study from r²SCAN's energies, in the same gap, has (+1/0) shallow, about 0.011 eV from the conduction-band bottom by a hydrogen-like model.", "At a charge of +1, it has 4 As at 2.62 Å, where Ga had 4 As at 2.47 Å."]}, "run_times": {"this_property": ["Our DFT code, r²SCAN single point (8 atoms, 75 k-points): 7 s on 4 vCPUs (AMD EPYC).", "Our DFT code, HSE06 single point with band energies (8 atoms, 75 k-points, bands at 2 k-points): 46 s on 16 vCPUs (AMD EPYC).", "Our DFT code, r²SCAN single point with band energies (8 atoms, 5×5×5 k-mesh, bands at 4 k-points): 8 s on 4 vCPUs (AMD EPYC).", "Our DFT code, r²SCAN DFPT Γ-point phonons, permittivity and Born charges with their ground state (8 atoms, 147 k-points, 8×8×8 k-mesh for the density and further k-points of its own for the field's response): 46 s on 16 vCPUs (AMD EPYC).", "pydefect, finite-size charge corrections, 15 runs: 2 to 3 s each on 4 vCPUs (AMD EPYC), summing to 31 s.", "Its runs, timed or not, include those on the perfect crystal, and the semilocal search for the defect's structures."]}}